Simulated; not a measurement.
{"formula": "Cs2CaF4", "space_group": "I4/mmm", "property": "orbital make-up of the electronic states", "method": {"name": "r²SCAN, with Löwdin's projections of the states", "program": "our DFT code", "known_error": "In our tests on 61 crystals, our DFT code and VASP agreed within 0.05 eV on a centre and 1 point on a share nine times in ten, but another choice of orbitals often changes a share by 10 to 60% of itself, and typically moves a centre by 0.1 eV, or by 0.3 for an early metal's d and 0.7 for a metal's p."}, "notes": ["Our DFT code projects the states on free atoms' orbitals, made orthogonal by Löwdin's method, and our own script averages over energy, so counts and shares are approximate.", "A shell's centre is the mean energy of the middle 80% of its filled states, over all its element's atoms, and its marks are the means around their 10% and 90% points. Its count includes its share of the bonds, so a formally empty shell has one too.", "What a shell has below the lowest energy that is counted, as in the 2s bands of N, O and F, is left out, so its count can be short.", "Energies are from the valence-band top, and states are counted down to −12 eV, or −17 for Cs 5p. A shell may have gaps between its marks, so its centre is a mean and needn't be a level. Weight in a distant band can pull a mark far out, and the centre too.", "The shares of the highest filled and the lowest empty state are means over any states that are degenerate with them. Those within 0.3 eV can differ, since a flatter band nearby can outweigh that state.", "The empty d shell of Ca is projected on for the shares, and not for the counts.", "The empty d shell of Cs isn't projected on, so the other atoms' shares take in part of that weight.", "The d shell of Ca is wide enough to take in part of the neighbours' states, so its weight in the filled states can be too high.", "These states are calculated without spin–orbit coupling, which would split Cs 5p.", "The remaining notes are on the crystal's structure and ground state.", "The gap of a halide in r²SCAN is typically 25 to 35% too narrow, by our tests."], "caution": "Some of these results are doubtful; see the notes after them.", "values": {"filled_shells": {"Cs 5p": {"electrons_per_atom": 5.9, "centre_eV": -4.85, "lower_mark_eV": -5.2, "upper_mark_eV": -4.1}, "F 2p": {"electrons_per_atom": 5.8, "centre_eV": -0.69, "lower_mark_eV": -1.5, "upper_mark_eV": -0.1}}, "shares_within_0.3_eV_of_the_valence_band_top_percent": {"F 2p": 95, "the rest": 4}, "shares_within_0.3_eV_of_the_conduction_band_bottom_percent": {"F 2p": 1, "the rest": 99}, "shares_of_the_highest_filled_state_percent": {"F 2p": 93, "the rest": 7}, "shares_of_the_lowest_empty_state_percent": {"the rest": 100}}, "structure": {"cell": {"a": 4.491, "c": 14.869}, "sites": [["Cs", "4e", 0, 0, 0.3508], ["Ca", "2a", 0, 0, 0], ["F", "4c", 0, 0.5, 0], ["F", "4e", 0, 0, 0.1513]], "relaxed_in": "r²SCAN", "starting_structure": "a calculated one from the Materials Project"}, "ground_state": {"method": "r²SCAN", "program": "our DFT code", "energy_above_hull_meV_per_atom": 0, "magnetic_order": "none"}, "notes_on_the_results": {"notes": ["The highest energy at which Cs 5p holds most of the states is −4.51 eV, and the next band begins 2.50 eV above that.", "The rest of the states lies in shells that aren't named, such as most elements' outer s, or in no orbital, as between the atoms. At the conduction-band bottom it is so large that the named shells are a poor description. Most metals' empty p shells aren't projected on, so their neighbours' counts and shares take in part of that weight."]}, "run_times": {"this_property": ["Our DFT code, r²SCAN single point with density of states, 2 runs (7 atoms, 6×6×6 k-mesh, 13×13×13 k-mesh for the density of states): 6 to 9 s each on 16 vCPUs (AMD EPYC).", "Of these, the runs added for the analysis of the shells (methods run: r²SCAN) used 96 vCPU-seconds.", "Of these, the runs added for the analysis of the band edges (methods run: r²SCAN) used 2.4 vCPU-minutes.", "A calculation may also rest on runs that weren't added for it."]}}